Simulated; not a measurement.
{"formula": "Ba3Sb2O", "space_group": "Pbam", "property": "phonon spectrum", "method": {"name": "harmonic phonons by finite displacements in r²SCAN+rVV10", "program": "The DFT code for the forces and phonopy 4.13 for the interpolation, with our own scripts for the force constants and sums", "known_error": "In our tests of r²SCAN on insulators without moments, the highest optical frequency at Γ, without any longitudinal shift, was typically 1.3% from the measured one (91 crystals) and the entropy at 298 K 1.2% (62), with nine in ten within about 6 and 4%, but one soft polar mode was 30% too low."}, "notes": ["The force constants are from frozen waves at 8 distinct wavevectors, on a superlattice that is at least 10 Å across.", "The LO–TO splitting is from Born charges and ε∞ found by perturbation theory with r²SCAN.", "The sums over the modes are given whether or not the crystal survives to each temperature, and leave out anharmonicity and thermal expansion.", "An instability between the calculated wavevectors could be missed, as could a weak one to a uniform strain.", "The Debye temperature is that of a Debye spectrum with the same mean frequency, and can lie far from the usual one, which rests on the sound waves.", "The dispersion's lines are in the reciprocal axes of the conventional cell, and run from Γ up to the wave that doubles the primitive cell. A point with * is interpolated, which is least sure for the lowest branches, and can make a real mode imaginary. At ζ = 0 the longitudinal modes have their shift for that direction.", "Wavevectors q are in the reciprocal axes of the conventional cell.", "The values leave out spin–orbit coupling.", "The remaining notes are on the crystal's structure and ground state.", "Without spin–orbit coupling, a narrow gap in r²SCAN+rVV10 of a compound of Sb, Te, Hg or Tl can be too wide as well as too narrow."], "structure": {"cell": {"a": 12.45, "b": 12.689, "c": 5.087}, "sites": [["Ba", "4g", 0.0289, 0.1734, 0], ["Ba", "4g", 0.1812, 0.5157, 0], ["Ba", "4h", 0.2445, 0.7391, 0.5], ["Sb", "4h", 0.0121, 0.3879, 0.5], ["Sb", "4h", 0.1121, 0.9785, 0.5], ["O", "4g", 0.2299, 0.1942, 0]], "relaxed_in": "r²SCAN+rVV10", "starting_structure": "a measured one from the Crystallography Open Database"}, "values": {"has_imaginary_modes": false, "highest_frequency_cm-1": 347, "optical_frequencies_at_gamma_cm-1": [36, 39, 42, 42, 42, 50, 52, 53, 53, 54, 56, 60, 63, 63, 64, 66, 68, 69, 69, 70, 70, 74, 76, 77, 78, 79, 80, 83, 84, 86, 87, 88, 89, 90, 91, 92, 93, 95, 96, 98, 99, 101, 105, 105, 105, 107, 108, 112, 115, 122, 122, 124, 130, 171, 172, 178, 179, 221, 222, 222, 222, 256, 259, 260, 265, 278, 282, 304, 312], "frequencies_at_zone_boundary_cm-1": {"q = (0, 1/2, 0)": [23, 23, 26, 26, 38, 38, 41, 41, 45, 45, 54, 54, 58, 58, 60, 60, 65, 65, 68, 68, 68, 68, 69, 69, 74, 74, 77, 77, 81, 81, 84, 84, 88, 88, 90, 90, 91, 91, 93, 93, 96, 96, 97, 97, 103, 103, 105, 105, 110, 110, 113, 113, 126, 126, 127, 127, 172, 172, 179, 179, 222, 222, 222, 222, 258, 258, 272, 272, 294, 294, 299, 299], "q = (1/2, 0, 0)": [25, 25, 29, 29, 37, 37, 40, 40, 48, 48, 49, 49, 59, 59, 60, 60, 65, 65, 68, 68, 71, 71, 74, 74, 74, 74, 75, 75, 78, 78, 80, 80, 86, 86, 88, 88, 89, 89, 93, 93, 97, 97, 98, 98, 105, 105, 108, 108, 110, 110, 114, 114, 122, 122, 130, 130, 172, 172, 178, 178, 222, 222, 222, 222, 259, 259, 267, 267, 296, 296, 304, 304], "q = (1/2, 1/2, 0)": [29, 29, 29, 29, 36, 36, 38, 38, 50, 50, 52, 52, 57, 57, 64, 64, 66, 66, 67, 67, 71, 71, 71, 71, 72, 72, 75, 75, 75, 75, 80, 80, 87, 87, 88, 88, 91, 91, 94, 94, 100, 100, 102, 102, 102, 102, 103, 103, 110, 110, 114, 114, 126, 126, 127, 127, 172, 172, 178, 178, 222, 222, 222, 222, 266, 266, 266, 266, 294, 294, 296, 296], "q = (0, 0, 1/2)": [37, 42, 48, 48, 51, 52, 53, 58, 58, 59, 60, 61, 62, 62, 63, 63, 66, 67, 69, 70, 72, 73, 73, 74, 74, 76, 79, 80, 80, 82, 83, 83, 86, 87, 87, 88, 89, 93, 95, 96, 97, 98, 100, 102, 105, 106, 108, 112, 113, 117, 117, 118, 130, 133, 134, 136, 170, 171, 178, 178, 233, 241, 245, 253, 262, 276, 280, 280, 324, 328, 330, 347], "q = (1/2, 0, 1/2)": [39, 39, 51, 51, 53, 53, 53, 53, 59, 59, 60, 60, 63, 63, 66, 66, 68, 68, 71, 71, 73, 73, 74, 74, 76, 76, 78, 78, 79, 79, 82, 82, 84, 84, 88, 88, 89, 89, 92, 92, 98, 98, 99, 99, 106, 106, 111, 111, 115, 115, 117, 117, 132, 132, 135, 135, 171, 171, 178, 178, 240, 240, 248, 248, 270, 270, 278, 278, 326, 326, 337, 337], "q = (0, 1/2, 1/2)": [46, 46, 49, 49, 54, 54, 55, 55, 55, 55, 58, 58, 60, 60, 64, 64, 69, 69, 70, 70, 73, 73, 74, 74, 76, 76, 77, 77, 82, 82, 83, 83, 86, 86, 87, 87, 88, 88, 92, 92, 98, 98, 100, 100, 105, 105, 112, 112, 114, 114, 118, 118, 132, 132, 135, 135, 171, 171, 178, 178, 237, 237, 250, 250, 270, 270, 279, 279, 327, 327, 336, 336], "q = (1/2, 1/2, 1/2)": [49, 49, 52, 52, 53, 53, 56, 56, 57, 57, 57, 57, 60, 60, 60, 60, 69, 69, 73, 73, 73, 73, 73, 73, 77, 77, 78, 78, 78, 78, 83, 83, 84, 84, 88, 88, 89, 89, 93, 93, 93, 93, 98, 98, 109, 109, 112, 112, 114, 114, 116, 116, 134, 134, 134, 134, 171, 171, 178, 178, 244, 244, 246, 246, 273, 273, 274, 274, 331, 331, 331, 331]}, "dispersion_cm-1": {"(ζ, 0, 0)": {"ζ = 0": [0, 0, 0, 36, 39, 42, 42, 42, 50, 52, 53, 54, 54, 56, 60, 63, 63, 64, 66, 68, 69, 69, 70, 70, 74, 77, 77, 77, 79, 80, 83, 84, 86, 87, 89, 89, 91, 93, 93, 95, 96, 96, 98, 101, 102, 105, 105, 105, 107, 112, 115, 116, 122, 122, 124, 134, 171, 172, 178, 179, 221, 222, 222, 222, 259, 260, 265, 278, 282, 296, 304, 312], "ζ = 1/4*": [12, 15, 21, 36, 36, 38, 41, 44, 44, 51, 52, 53, 57, 58, 59, 60, 64, 64, 67, 69, 69, 70, 71, 72, 75, 76, 76, 78, 78, 80, 81, 83, 85, 87, 88, 90, 90, 93, 93, 94, 94, 97, 100, 100, 102, 105, 107, 107, 108, 112, 114, 115, 122, 123, 126, 133, 171, 172, 178, 179, 221, 222, 222, 222, 259, 259, 264, 274, 288, 299, 302, 309], "ζ = 1/2": [25, 25, 29, 29, 37, 37, 40, 40, 48, 48, 49, 49, 59, 59, 60, 60, 65, 65, 68, 68, 71, 71, 74, 74, 74, 74, 75, 75, 78, 78, 80, 80, 86, 86, 88, 88, 89, 89, 93, 93, 97, 97, 98, 98, 105, 105, 108, 108, 110, 110, 114, 114, 122, 122, 130, 130, 172, 172, 178, 178, 222, 222, 222, 222, 259, 259, 267, 267, 296, 296, 304, 304]}, "(0, ζ, 0)": {"ζ = 0": [0, 0, 0, 36, 39, 42, 42, 42, 50, 52, 53, 53, 55, 56, 60, 63, 63, 64, 66, 68, 69, 69, 70, 70, 74, 77, 77, 77, 79, 83, 84, 86, 86, 88, 88, 89, 90, 91, 93, 95, 96, 97, 98, 99, 101, 105, 105, 106, 107, 108, 115, 117, 122, 124, 127, 130, 171, 172, 178, 179, 221, 222, 222, 222, 256, 260, 265, 275, 283, 293, 304, 312], "ζ = 1/4*": [12, 14, 20, 31, 37, 40, 42, 42, 48, 51, 53, 53, 57, 58, 60, 61, 62, 65, 66, 68, 69, 69, 69, 70, 75, 76, 77, 77, 79, 83, 84, 86, 86, 88, 89, 89, 91, 92, 92, 94, 94, 96, 98, 101, 103, 103, 105, 107, 107, 109, 112, 117, 123, 125, 127, 129, 171, 172, 178, 179, 221, 222, 222, 222, 256, 262, 263, 279, 282, 294, 302, 306], "ζ = 1/2": [23, 23, 26, 26, 38, 38, 41, 41, 45, 45, 54, 54, 58, 58, 60, 60, 65, 65, 68, 68, 68, 68, 69, 69, 74, 74, 77, 77, 81, 81, 84, 84, 88, 88, 90, 90, 91, 91, 93, 93, 96, 96, 97, 97, 103, 103, 105, 105, 110, 110, 113, 113, 126, 126, 127, 127, 172, 172, 179, 179, 222, 222, 222, 222, 258, 258, 272, 272, 294, 294, 299, 299]}, "(0, 0, ζ)": {"ζ = 0": [0, 0, 0, 36, 39, 42, 42, 42, 50, 52, 53, 53, 54, 56, 60, 63, 63, 64, 66, 68, 69, 69, 70, 70, 74, 77, 77, 79, 80, 83, 84, 84, 86, 87, 88, 89, 90, 91, 93, 93, 95, 96, 98, 99, 101, 105, 105, 105, 108, 112, 115, 117, 122, 122, 124, 130, 171, 172, 178, 179, 221, 222, 222, 256, 259, 260, 265, 275, 278, 283, 304, 312], "ζ = 1/4*": [33, 34, 36, 42, 43, 44, 46, 47, 53, 55, 56, 57, 57, 59, 64, 65, 67, 67, 68, 70, 71, 71, 74, 76, 76, 77, 78, 78, 80, 82, 83, 83, 84, 86, 88, 89, 90, 91, 93, 95, 97, 97, 100, 102, 108, 108, 109, 110, 110, 113, 113, 115, 125, 125, 129, 130, 171, 172, 178, 179, 248, 253, 253, 262, 276, 277, 278, 279, 283, 284, 292, 313], "ζ = 1/2": [37, 42, 48, 48, 51, 52, 53, 58, 58, 59, 60, 61, 62, 62, 63, 63, 66, 67, 69, 70, 72, 73, 73, 74, 74, 76, 79, 80, 80, 82, 83, 83, 86, 87, 87, 88, 89, 93, 95, 96, 97, 98, 100, 102, 105, 106, 108, 112, 113, 117, 117, 118, 130, 133, 134, 136, 170, 171, 178, 178, 233, 241, 245, 253, 262, 276, 280, 280, 324, 328, 330, 347]}}, "density_of_states": {"bin_width_cm-1": 20, "percent_of_modes": [0, 4, 13, 23, 19, 13, 6, 0, 6, 0, 0, 1, 4, 5, 3, 1, 1, 0]}, "mean_frequency_cm-1": 118, "mean_frequency_by_element_cm-1": {"Ba": 86, "Sb": 92, "O": 264}, "debye_temperature_of_the_mean_frequency_K": 226, "widest_gap_cm-1": 42, "branch_groups": [{"branches": 56, "range_cm-1": [0, 136], "kinetic_energy_percent": {"Ba": 63, "Sb": 36}}, {"branches": 4, "range_cm-1": [170, 179], "kinetic_energy_percent": {"Sb": 97}}, {"branches": 12, "range_cm-1": [221, 347], "kinetic_energy_percent": {"O": 95}}], "zero_point_energy_meV_per_atom": 21.9, "vibrational_free_energy_meV_per_atom": {"50 K": 20, "100 K": 13, "200 K": -16, "298 K": -56, "600 K": -224, "1000 K": -506}, "vibrational_entropy_J_per_K_mol_atoms": {"50 K": 8.4, "100 K": 19.8, "200 K": 34.7, "298 K": 44.1, "600 K": 61.2, "1000 K": 73.9}, "isochoric_heat_capacity_J_per_K_mol_atoms": {"50 K": 13.0, "100 K": 19.4, "200 K": 23.1, "298 K": 24.0, "600 K": 24.7, "1000 K": 24.9}, "isochoric_specific_heat_at_298_K_J_per_g_K": 0.215, "mean_on_site_force_constant_N_per_m": {"Ba": 70, "Sb": 74, "O": 68}, "rms_displacement_along_one_axis_at_298_K_Å": {"Ba": 0.112, "Sb": 0.114, "O": 0.123}, "rms_displacement_along_one_axis_at_0_K_Å": {"Ba": 0.041, "Sb": 0.043, "O": 0.068}, "rms_displacement_by_axis_at_298_K_Å": {"Ba": {"a": 0.114, "b": 0.118, "c": 0.105}, "Sb": {"a": 0.113, "b": 0.111, "c": 0.118}, "O": {"a": 0.127, "b": 0.134, "c": 0.107}}}, "ground_state": {"method": "r²SCAN+rVV10", "program": "dft", "energy_above_hull_meV_per_atom": 0, "magnetic_order": "none"}, "notes_on_the_results": {"notes": ["The optical frequencies at Γ are without the shift of the longitudinal modes, which takes none above the highest.", "The zone's boundary is listed only where a wave doubles the cell. The softest mode there has 61% of its kinetic energy on Ba and 37% on Sb, and moves the atoms mostly along a."]}, "run_times": {"this_property": ["r²SCAN+rVV10 single point, 102 runs: from 23 s (24 atoms, 64 k-points) to 1.9 min (48 atoms, 32 k-points) on 16 vCPUs, summing to 2.1 h.", "r²SCAN DFPT permittivity and Born charges with their ground state (24 atoms, 72 k-points, further k-points of its own for the field's response): 3.9 min on 16 vCPUs (AMD EPYC).", "phonopy, phonon spectrum and thermal properties from given force constants (24 atoms): 3 s on 4 vCPUs (AMD EPYC).", "phonopy, phonon density of states from given force constants (24 atoms): 2 s on 4 vCPUs (AMD EPYC).", "phonopy, phonon dispersion from given force constants (24 atoms): 1 s on 4 vCPUs (AMD EPYC).", "Together these used 34 vCPU-hours."]}}